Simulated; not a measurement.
{"formula": "RbSb", "space_group": "P2_12_12_1", "property": "relaxed structure and ground state", "method": {"name": "r²SCAN+rVV10", "program": "dft", "spin_orbit_shift_from": {"band gap": "r²SCAN+rVV10+SOC", "formation energy": "r²SCAN+rVV10+SOC"}, "in_general": "The crystal is relaxed with density functional theory in a plane-wave PAW code, using r²SCAN+rVV10, with spin. That is r²SCAN, a meta-GGA functional, with the nonlocal rVV10 term for dispersion forces. DFT starts from a learned potential's guess (PET-MAD or PET-OMat) where that lies near the starting structure, and from the starting structure too where the guess goes far. A few collinear magnetic orders are tried wherever a moment survives, and the relaxation keeps the starting symmetry unless such an order lowers it. All this is at 0 K, for perfectly ordered crystals, without zero-point energy, spin–orbit coupling or a Hubbard U."}, "structure": {"cell": {"a": 7.188, "b": 7.288, "c": 12.781}, "sites": [["Rb", "4a", 0.0909, 0.101, 0.4177], ["Rb", "4a", 0.1756, 0.3388, 0.7844], ["Sb", "4a", 0.0891, 0.554, 0.533], ["Sb", "4a", 0.177, 0.1694, 0.1214]], "relaxed_in": "r²SCAN+rVV10", "starting_structure": "a measured one from the Crystallography Open Database", "before_relaxation": {"space_group": "P2_12_12_1", "cell": {"a": 7.197, "b": 7.315, "c": 12.815}, "sites": [["Rb", "4a", 0.0926, 0.1028, 0.4169], ["Rb", "4a", 0.1744, 0.3443, 0.7866], ["Sb", "4a", 0.0897, 0.5551, 0.5341], ["Sb", "4a", 0.174, 0.1701, 0.1194]]}}, "values": {"volume_Å3_per_atom": 41.85, "density_g_per_cm3": 4.11, "formation_energy_eV_per_atom": -0.567, "cohesive_energy_eV_per_atom": 2.38, "band_gap_eV": 0.84, "least_direct_gap_eV": 0.84, "formation_energy_with_spin_orbit_eV_per_atom": -0.569, "band_gap_with_spin_orbit_eV": 0.81, "magnetic_order": "none"}, "measured": ["Measured at an unlisted temperature: a = 7.197 Å, b = 7.315 Å and c = 12.815 Å (Zeitschrift für Naturforschung B 34, 1678, 1979; COD 7221396). The relaxed volume is 0.8% smaller. In the measured cell, the relaxed fractional coordinates put every atom within 0.05 Å of its measured place."], "notes_on_the_results": {"notes": ["Relaxed RbSb: space group P2_12_12_1, 16 atoms in the primitive cell, 41.85 Å³ per atom, 4.11 g/cm³", "Neighbours: Rb1 has 6 Sb at 3.61 to 3.87 Å and 2 Rb at 3.97 and 4.00 Å [1 more Sb at 4.25 Å]. Rb2 has 8 Sb (5 at 3.63 to 3.80 and 3 at 4.28 to 4.48 Å) and 4 Rb (1 at 3.97, 1 at 4.00 and 2 at 4.52 Å). Sb1 has 2 Sb at 2.86 and 2.87 Å (117° apart) and 6 Rb at 3.61 to 3.83 Å [1 more Rb at 4.25 Å]. Sb2 has 2 Sb at 2.86 and 2.87 Å (109° apart) and 9 Rb at 3.67 to 4.60 Å.", "Formation energy: −0.567 eV per atom, from bcc Rb (space group Im-3m) and rhombohedral Sb (space group R-3m).", "Magnetism: no moments survive from a start with parallel spins.", "Band gap (r²SCAN+rVV10): 0.84 eV, direct, at Γ.", "Band gap in r²SCAN+rVV10, with spin–orbit coupling: 0.81 eV, against 0.84 eV without it. With it the gap is direct, or nearly so.", "In r²SCAN+rVV10 the coupling lowers the formation energy by 0.002 eV per atom, to −0.569."]}, "run_times": {"this_calculation": ["r²SCAN+rVV10 single point, 2 runs (16 atoms, 18 k-points): 24 s and 48 s (spin-polarised) on 4 vCPUs (Intel Xeon).", "r²SCAN+rVV10 relaxation, 2 runs (16 atoms): 15 s (72 k-points, 2 steps) and 19 s (36 k-points, 7 steps) on 16 vCPUs (AMD EPYC).", "r²SCAN+rVV10 single point with band energies (16 atoms, 36 k-points, bands at 72 k-points): 21 s on 16 vCPUs (AMD EPYC).", "r²SCAN+rVV10 single point with band energies (16 atoms, 36 k-points, bands at 4 k-points): 61 s on 4 vCPUs (Intel Xeon).", "r²SCAN+rVV10+SOC single point with band energies (16 atoms, 18 k-points, bands at 12 k-points): 50 s on 16 vCPUs (Intel Xeon).", "Together these used 37 vCPU-minutes."]}}